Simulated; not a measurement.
{"formula": "TlCuTe", "space_group": "P-6m2", "property": "plasma frequency and Fermi velocity", "method": {"name": "r²SCAN+rVV10", "program": "The DFT code and BoltzTraP2 26.3.1", "known_error": "In our tests on 28 metals, its plasma frequencies missed the measured ones by 13% in the median and were mostly too high, most of all in the magnets Fe and FeSn, at 1.7 and 2.6 times the measured."}, "notes": ["BoltzTraP2 interpolated the bands from 189 irreducible k-points. The sums over the Fermi surface are at 300 K, without spin–orbit coupling. The plasma frequency is Drude's, unscreened. All electrons are taken to have one mean free path λ, which isn't calculated. Correlations that make electrons heavier are left out.", "The remaining notes are on the crystal's structure and ground state.", "r²SCAN+rVV10 puts Cu's and Ag's filled d levels too high, so such a compound's gap is typically 0.6 to 1.1 eV too narrow, and can close."], "values": {"plasma_frequency_eV": 1.78, "rms_fermi_velocity_1e5_m_per_s": 4.31, "resistivity_times_mean_free_path_1e-16_ohm_m2": 76.7, "lowest_plasma_frequency_eV": 1.36, "highest_plasma_frequency_eV": 1.96, "resistivity_times_mean_free_path_along_best_axis_1e-16_ohm_m2": 59.0, "resistivity_times_mean_free_path_along_worst_axis_1e-16_ohm_m2": 192}, "structure": {"cell": {"a": 4.371, "c": 4.938}, "sites": [["Tl", "1a", 0, 0, 0], ["Cu", "1d", "1/3", "2/3", 0.5], ["Te", "1f", "2/3", "1/3", 0.5]], "relaxed_in": "r²SCAN+rVV10", "starting_structure": "a calculated one from the Alexandria database"}, "ground_state": {"method": "r²SCAN+rVV10", "program": "dft", "energy_above_hull_meV_per_atom": 50, "magnetic_order": "none"}, "notes_on_the_results": {"notes": ["The plasma frequency is 1.96 eV in the ab plane and 1.36 along c, with a root mean square of 1.78. On their own k-mesh, these sums have 0.18 states per eV and atom at the Fermi level.", "The resistivity times λ is 59.0 × 10⁻¹⁶ Ω m² in the ab plane and 192 along c, with a harmonic mean of 76.7."]}, "run_times": {"this_property": ["r²SCAN+rVV10 single point with band energies, 3 runs (3 atoms, 648 k-points): from 16 s (bands at 96 k-points) to 20 s (bands at 320 k-points) on 4 vCPUs (Intel Xeon), summing to 54 s.", "BoltzTraP2, band interpolation and Boltzmann transport, 2 runs (3 atoms, 4 bands): 5 s (189 irreducible k-points) and 7 s (96 irreducible k-points) on 4 vCPUs (AMD EPYC).", "Together these used 4.4 vCPU-minutes."]}}